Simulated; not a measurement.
{"material": "Ta₃Sb on CdS(0001)", "family": "metallic compounds on III–V and II–VI semiconductors", "design": {"semiconductor": "CdS", "face": "(0001)", "contact": "Ta3Sb"}, "name": "Ta₃Sb on CdS(0001)", "semiconductor": "CdS", "semiconductor_face": "(0001)", "contact": "Ta3Sb", "contact_structure": "relaxed from COD 1538657", "contact_space_group": "Pm-3n", "spin": "none, so any magnetic order is left out", "terminating_element": null, "segregated_element": null, "method": "Periodic cells of alternating semiconductor and contact, each with two interfaces and its own orientation of the contact, which takes the strain. The learned potential PET-MAD chose each cell's endings and arrangement. Our DFT code then relaxed all but the semiconductor's middle in r²SCAN (PAW, 480 eV). A barrier joins r²SCAN's Fermi level to the bulk's HSE06 band edges through the electrostatic potential in that middle, with spin–orbit coupling in the valence edge. It is the named face's, and the interface energy is the mean of that face's and the opposite one's. The interface energy is against the bulk semiconductor and the strained contact, whose strain energy is the learned potential's, at the chemical potentials given, which are in the middle of any range that is left free, and against the pure element for any added atoms. That with no reservoir has each cell at the potentials that favour it least, of those that the two crystals allow. A relaxation has settled once its forces are under 0.12 eV/Å and the next step promises under 0.03 eV, or once they are under 0.35 eV/Å and two steps have gained under 0.03 eV.", "check_against_measurements": {"summary": "This method failed its comparison with measurements on such contacts. Against 47 published barriers of cleanly laid contacts on III–V crystals, nearly all pure metals and two on an antimony-covered face, it was 0.30 eV off (root mean square), and 0.19 eV too low on average. The difference between two contacts on one crystal was 0.22 eV off, which is worse than the 0.17 eV of predicting none, though the difference between two semiconductors under one metal did beat that. These compounds, the ordered alloys and interface energies are unchecked. So these values are this method's, and aren't known to be a real contact's.", "properties": {}}, "notes": ["with one cell, the barrier is that of the arrangement found, and another search could give a different one", "on this polar face the barrier is rough, as the potential's slope in the semiconductor's middle is followed in a straight line to the face", "every interface is clean and at 0 K; the search lets the outer 3 to 4 Å of each crystal mix, which for a reactive metal can take up most or all of the contact, as that may be only 11 Å thick", "the search is short and can miss the lowest arrangement, and the barriers have no image lowering or band bending", "the k-mesh is shifted to leave out the zone's centre, so states at a band's very edge aren't sampled; a negative barrier means that the Fermi level lies in the band, and its size is rough", "VASP supplied the band edges' small steps from the k-mesh to the true extrema, and the spin–orbit shift", "the search could add or remove outer atoms, so the element that meets the contact needn't be the one that usually ends this face", "the comparison with measurements above has no II–VI crystal; in a separate one, electron barriers on ZnS, ZnTe and CdTe were nearly 0.4 eV too low"], "caution": "Some of these results are doubtful; see the notes after them.", "electron_barrier_eV": 0.15, "hole_barrier_eV": 2.01, "hse06_band_gap_eV": 2.16, "interface_energy_J_per_m2": 0.45, "interface_energy_with_no_reservoir_J_per_m2": 1.04, "values_are": "means over the cells", "cells_without_a_result": 0, "barrier_standard_error_eV": 0.14, "barrier_standard_error_is": "from the 0.14 eV by which such a contact's cells usually scatter", "chemical_potentials_against_the_elements_eV": {"Cd": -0.81, "S": -0.81, "Ta": -0.11, "Sb": -0.33}, "cells": [{"contact_face": "(111)", "contact_strains_percent": [-3.1, -3.1], "area_angstrom2": 45.2, "formula": "Cd21S25Sb9Ta26", "electron_barrier_eV": 0.15, "hole_barrier_eV": 2.01, "interface_energy_J_per_m2": 0.45, "rough_electron_barrier_at_the_opposite_face_eV": -0.27, "k_mesh": [4, 4, 1], "largest_force_eV_per_angstrom": 0.067, "relaxation_settled": true, "thickest_mixed_layer_angstrom": 0.0, "contact_atoms": 35, "contact_atoms_over_3.6_angstrom_from_the_semiconductors": 25, "structure_from_the_learned_potential": {"lattice_angstrom": [[0.0, 7.223, 0.0], [-6.256, -3.612, 0.0], [0.19, 0.003, 40.008]], "species": ["Sb", "Ta", "Ta", "Ta", "Sb", "Ta", "Ta", "Ta", "Sb", "S", "S", "S", "Cd", "Cd", "Cd", "S", "S", "S", "Cd", "Cd", "Cd", "S", "S", "S", "Cd", "Cd", "Cd", "S", "S", "S", "Cd", "Cd", "Cd", "S", "S", "S", "Cd", "Cd", "Cd", "S", "S", "S", "Cd", "Cd", "Cd", "S", "S", "S", "Cd", "Cd", "Cd", "S", "S", "S", "S", "Ta", "Ta", "Sb", "Ta", "Ta", "Ta", "Sb", "Ta", "Ta", "Ta", "Sb", "Ta", "Ta", "Ta", "Sb", "Ta", "Ta", "Ta", "Sb", "Ta", "Ta", "Ta", "Sb", "Ta", "Ta", "Ta"], "cartesian_positions_angstrom": [[-0.005, 4.824, -17.188], [-2.006, 3.018, -16.376], [-3.697, 0.376, -16.378], [-0.562, 0.236, -16.375], [-4.172, -2.402, -15.514], [-1.494, 5.516, -14.732], [-6.116, -0.426, -14.731], [-4.914, 2.151, -14.736], [-2.09, 1.213, -14.232], [-2.06, 5.892, -12.285], [-6.162, -1.101, -12.283], [-4.309, 2.457, -12.287], [-2.119, 3.535, -11.392], [-4.089, 0.027, -11.395], [-0.065, 0.075, -11.395], [-2.097, 3.594, -8.878], [-4.152, 0.007, -8.881], [-0.019, 0.021, -8.881], [-2.084, 6.007, -8.028], [0.007, 2.425, -8.028], [-4.193, 2.414, -8.028], [-6.256, -1.204, -5.5], [-2.085, 6.019, -5.5], [-4.17, 2.408, -5.5], [-4.17, 0.0, -4.666], [0.0, 0.0, -4.666], [-2.085, 3.612, -4.666], [-4.17, 0.0, -2.112], [0.0, 0.0, -2.112], [-2.085, 3.612, -2.112], [-6.256, -1.204, -1.277], [-2.085, 6.019, -1.277], [-4.17, 2.408, -1.277], [-6.256, -1.204, 1.277], [-2.085, 6.019, 1.277], [-4.17, 2.408, 1.277], [-4.17, 0.0, 2.112], [0.0, 0.0, 2.112], [-2.085, 3.612, 2.112], [-4.17, 0.0, 4.666], [0.0, 0.0, 4.666], [-2.085, 3.612, 4.666], [-6.256, -1.204, 5.5], [-2.085, 6.019, 5.5], [-4.17, 2.408, 5.5], [-4.093, 2.526, 8.033], [-0.028, 2.272, 8.048], [-2.13, -1.158, 8.131], [-6.238, 3.505, 8.989], [-4.245, 0.064, 8.716], [-1.978, 3.655, 8.873], [-5.825, 1.014, 10.552], [-2.169, 2.813, 11.537], [-5.618, -3.117, 11.813], [-3.542, -0.398, 11.99], [-5.99, -0.806, 12.285], [-4.287, 1.965, 12.321], [-0.388, 5.05, 13.7], [-2.093, 2.754, 14.084], [-0.291, 0.588, 14.233], [-3.213, 0.14, 14.291], [-3.906, 4.761, 15.115], [-4.551, 2.023, 15.733], [-6.095, -0.562, 15.751], [-1.348, 5.872, 16.056], [-1.914, 1.298, 16.65], [-2.428, 3.942, 17.45], [-5.512, 3.931, 17.369], [-3.998, -0.624, 17.399], [-6.04, 1.201, 18.188], [-0.351, 2.095, 18.972], [-3.439, 2.106, 18.982], [-1.9, -0.56, 18.968], [-3.987, 4.828, 19.75], [-4.526, 0.318, 20.53], [-1.358, 3.935, 20.522], [-6.064, 2.992, 20.522], [-1.895, 1.214, 21.328], [-2.458, 5.707, 22.107], [-5.509, -1.519, 22.112], [-3.981, 3.061, 22.108]]}, "structure_relaxed_in_r2scan": {"lattice_angstrom": [[0.0, 7.223, 0.0], [-6.256, -3.612, 0.0], [0.188, -0.029, 40.03]], "species": ["Sb", "Ta", "Ta", "Ta", "Sb", "Ta", "Ta", "Ta", "Sb", "S", "S", "S", "Cd", "Cd", "Cd", "S", "S", "S", "Cd", "Cd", "Cd", "S", "S", "S", "Cd", "Cd", "Cd", "S", "S", "S", "Cd", "Cd", "Cd", "S", "S", "S", "Cd", "Cd", "Cd", "S", "S", "S", "Cd", "Cd", "Cd", "S", "S", "S", "Cd", "Cd", "Cd", "S", "S", "S", "S", "Ta", "Ta", "Sb", "Ta", "Ta", "Ta", "Sb", "Ta", "Ta", "Ta", "Sb", "Ta", "Ta", "Ta", "Sb", "Ta", "Ta", "Ta", "Sb", "Ta", "Ta", "Ta", "Sb", "Ta", "Ta", "Ta"], "cartesian_positions_angstrom": [[0.006, 4.827, -17.228], [-1.973, 3.023, -16.365], [-3.695, 0.422, -16.392], [-0.587, 0.213, -16.416], [-4.173, -2.401, -15.592], [-1.495, 5.494, -14.759], [-6.056, -0.408, -14.754], [-4.959, 2.186, -14.729], [-2.064, 1.23, -14.232], [-2.085, 5.834, -12.297], [-6.111, -1.101, -12.286], [-4.34, 2.486, -12.278], [-2.092, 3.488, -11.419], [-4.064, 0.06, -11.431], [-0.126, 0.065, -11.43], [-2.091, 3.586, -8.874], [-4.146, 0.01, -8.882], [-0.024, 0.018, -8.883], [-2.084, 6.003, -8.044], [0.014, 2.421, -8.046], [-4.193, 2.414, -8.046], [-6.256, -1.204, -5.5], [-2.085, 6.019, -5.5], [-4.17, 2.408, -5.5], [-4.17, 0.0, -4.666], [0.0, 0.0, -4.666], [-2.085, 3.612, -4.666], [-4.17, 0.0, -2.112], [0.0, 0.0, -2.112], [-2.085, 3.612, -2.112], [-6.256, -1.204, -1.277], [-2.085, 6.019, -1.277], [-4.17, 2.408, -1.277], [-6.256, -1.204, 1.277], [-2.085, 6.019, 1.277], [-4.17, 2.408, 1.277], [-4.17, 0.0, 2.112], [0.0, 0.0, 2.112], [-2.085, 3.612, 2.112], [-4.17, 0.0, 4.666], [0.0, 0.0, 4.666], [-2.085, 3.612, 4.666], [-6.256, -1.204, 5.5], [-2.085, 6.019, 5.5], [-4.17, 2.408, 5.5], [-4.073, 2.549, 8.009], [-0.018, 2.278, 8.035], [-2.127, -1.141, 8.102], [-6.227, 3.514, 9.034], [-4.238, 0.088, 8.74], [-1.961, 3.676, 8.921], [-5.843, 1.112, 10.515], [-2.164, 2.824, 11.545], [-5.586, -3.064, 11.85], [-3.519, -0.373, 11.921], [-5.973, -0.695, 12.213], [-4.297, 1.964, 12.375], [-0.378, 5.057, 13.738], [-2.072, 2.779, 14.054], [-0.239, 0.58, 14.184], [-3.199, 0.085, 14.25], [-3.904, 4.751, 15.128], [-4.535, 1.99, 15.718], [-6.106, -0.595, 15.718], [-1.338, 5.85, 16.077], [-1.923, 1.271, 16.645], [-2.408, 3.916, 17.439], [-5.526, 3.906, 17.328], [-4.002, -0.621, 17.399], [-6.043, 1.189, 18.204], [-0.333, 2.081, 18.989], [-3.449, 2.1, 18.987], [-1.911, -0.596, 18.961], [-3.983, 4.808, 19.759], [-4.522, 0.273, 20.52], [-1.371, 3.914, 20.522], [-6.056, 3.006, 20.536], [-1.912, 1.194, 21.313], [-2.437, 5.692, 22.153], [-5.54, -1.527, 22.138], [-3.983, 3.021, 22.117]]}}], "notes_on_the_results": {"notes": ["in cell 1 the two interfaces together are rich in the semiconductor's anions, as the search could choose among a face's endings and add atoms; a real contact with fewer to draw on could have another barrier", "at electron barriers under 0.18 eV the Fermi level is inside r²SCAN's own conduction band, whose electrons may hold the barrier up", "the search could add or remove atoms at the chemical potentials given, as if from a reservoir, and the interface energy includes what that gained; had the two crystals been their only source, with pure elements left over, the same cells would give 1.04 J/m², or less if those elements reacted in turn", "the calculated gap is 0.2 to 0.4 eV narrower than the measured one"]}, "run_times": ["structure search with the learned potential PET-MAD, 2 runs (81 to 143 atoms): 535 to 1,079 s each on 16 vCPUs (AMD EPYC).", "r²SCAN relaxation in our DFT code (81 atoms): 97 s on 16 vCPUs (AMD EPYC).", "r²SCAN single point in our DFT code (81 atoms): 312 s on 16 vCPUs (Intel Xeon)."]}